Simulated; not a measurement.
{"formula": "CuZnIn2", "space_group": "Amm2", "property": "orbital make-up of the electronic states", "method": {"name": "r²SCAN, with Löwdin's projections of the states", "program": "our DFT code", "known_error": "In our tests on 61 crystals, our DFT code and VASP agreed within 0.05 eV on a centre and 1 point on a share nine times in ten, but another choice of orbitals often changes a share by 10 to 60% of itself, and typically moves a centre by 0.1 eV, or by 0.3 for an early metal's d and 0.7 for a metal's p."}, "notes": ["Our DFT code projects the states on free atoms' orbitals, made orthogonal by Löwdin's method, and our own script averages over energy, so counts and shares are approximate.", "A shell's centre is the mean energy of the middle 80% of its filled states, over all its element's atoms, and its marks are the means around their 10% and 90% points. Its count includes its share of the bonds, so a formally empty shell has one too.", "In our tests against measurement (in arXiv:1505.05245 and arXiv:2007.11150), r²SCAN put the d states of Zn and Cd 1.6 to 3.2 eV too high.", "Energies are from the Fermi level, and states are counted down to −12 eV, or −17 for Zn 3d, In 5s and In 5p. A shell may have gaps between its marks, so its centre is a mean and needn't be a level. Weight in a distant band can pull a mark far out, and the centre too.", "Densities of states are of both spins, and are converged to about 5%, except beside narrow peaks and in dips. Those at the Fermi level are averaged over about 0.1 eV, so beside a steep edge they take in its tail.", "The rest of the states lies in shells that aren't named, such as most elements' outer s, or in no orbital, as between the atoms. Most metals' empty p shells aren't projected on, so their neighbours' counts and shares take in part of that weight.", "These states are calculated without spin–orbit coupling, which would split In 5p."], "structure": {"cell": {"a": 4.148, "b": 3.736, "c": 9.734}, "sites": [["Cu", "2a", 0, 0, 0], ["Zn", "2b", 0.5, 0, 0.144], ["In", "2a", 0, 0, 0.7224], ["In", "2b", 0.5, 0, 0.4251]], "relaxed_in": "r²SCAN", "starting_structure": "a calculated one from the Alexandria database"}, "values": {"filled_shells": {"Cu 3d": {"electrons_per_atom": 9.7, "centre_eV": -3.35, "lower_mark_eV": -4.0, "upper_mark_eV": -2.6}, "Zn 3d": {"electrons_per_atom": 9.9, "centre_eV": -7.87, "lower_mark_eV": -8.0, "upper_mark_eV": -7.7}, "In 5s": {"electrons_per_atom": 1.4, "centre_eV": -5.14, "lower_mark_eV": -8.8, "upper_mark_eV": -1.2}, "In 5p": {"electrons_per_atom": 2.3, "centre_eV": -3.58, "lower_mark_eV": -8.0, "upper_mark_eV": -0.6}}, "states_at_the_fermi_level_per_eV_per_atom": 0.29, "mean_states_per_eV_per_atom_in_ranges_from_the_fermi_level": {"−1.5 to 0 eV": 0.36, "−0.3 to 0 eV": 0.3, "0 to 0.3 eV": 0.29, "0 to 1.5 eV": 0.32}, "shares_at_the_fermi_level_percent": {"In 5p": 57, "In 5s": 16, "Cu 3d": 6, "Zn 3d": 1, "the rest": 20}, "states_at_the_fermi_level_per_eV_per_atom_of_its_element": {"Cu 3d": 0.071, "Zn 3d": 0.008, "In 5s": 0.093, "In 5p": 0.33}}, "ground_state": {"method": "r²SCAN", "program": "our DFT code", "energy_above_hull_meV_per_atom": 99, "magnetic_order": "none"}, "notes_on_the_results": {"notes": ["Within 1.5 eV of the Fermi level the density of states, per eV and atom and averaged over about 0.1 eV, is highest (0.41) at the lower end of that range. Within 1.5 eV of the Fermi level it is lowest (0.27) at +0.45 eV.", "The remaining notes are on the crystal's structure and ground state.", "The crystal's relaxation began in space group Pm with 4 atoms in the primitive cell, and ended within 0.03 Å of the higher symmetry of space group Amm2."]}, "run_times": {"this_property": ["Our DFT code, r²SCAN single point with density of states (4 atoms, 630 k-points, 4,256-point k-mesh for the density of states): 33 s on 16 vCPUs (AMD EPYC)."]}}